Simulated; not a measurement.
{"formula": "SrSiO3", "space_group": "P2_12_12_1", "property": "effective masses", "method": {"name": "r²SCAN without spin–orbit coupling or phonons, as the bare bands' conductivity masses, averaged over each edge's carriers at 300 K", "program": "The DFT code and BoltzTraP2 26.3.1", "known_error": "We have no test on bands as narrow as its holes', whose masses depend strongly on the functional, and whose real carriers often hop as small polarons, while in our tests the electrons' masses of 12 semiconductors were 8% off HSE06's."}, "notes": ["A carrier's mass is the harmonic mean over directions.", "The distance to the next band is the least at one k-point, among the states within 0.1 eV of the edge.", "Coordinates of k are in the reciprocal axes of the conventional cell.", "The remaining notes are on the crystal's structure and ground state.", "The gap in r²SCAN is typically 20 to 30% too narrow, by our tests."], "caution": "The crystal's structure or ground state is in some doubt; see the notes after the results.", "values": {"electron_mass_mₑ": 0.45, "electron_masses_by_direction_mₑ": {"along c": 0.43, "along b": 0.46, "along a": 0.47}, "electron_density_of_states_mass_mₑ": 0.45, "effective_density_of_conduction_states_at_300_K_per_cm3": 7.5e+18, "conduction_bottom_at": "Γ", "distance_to_the_next_conduction_band_eV": 1.12, "hole_mass_mₑ": 6.7, "hole_masses_by_direction_mₑ": {"along a": 5.1, "along b": 5.9, "along c": 12}, "hole_density_of_states_mass_mₑ": 11, "effective_density_of_valence_states_at_300_K_per_cm3": 9.3e+20, "valence_top_at": "near k = (0.46, 0, 0.11)", "distance_to_the_next_valence_band_eV": 0.0}, "structure": {"cell": {"a": 4.415, "b": 5.367, "c": 11.998}, "sites": [["Sr", "4a", 0.2197, 0.1797, 0.3613], ["Si", "4a", 0.1724, 0.8109, 0.5759], ["O", "4a", 0.1947, 0.2812, 0.9521], ["O", "4a", 0.2342, 0.1035, 0.5886], ["O", "4a", 0.2519, 0.6266, 0.6761]], "relaxed_in": "r²SCAN", "starting_structure": "a calculated one from the Open Quantum Materials Database"}, "ground_state": {"method": "r²SCAN", "program": "dft", "energy_above_hull_meV_per_atom": 45, "magnetic_order": "none"}, "notes_on_the_results": {"notes": ["The remaining notes are on the crystal's structure and ground state.", "The crystal lies 45 meV per atom above another structure of this formula, a measured one (COD 2006166) in space group C2/c."]}, "run_times": {"this_property": ["r²SCAN single point with band energies, 5 runs (20 atoms, 40 k-points): from 13 s (bands at 46 k-points) to 49 s (bands at 320 k-points) on 16 vCPUs (AMD EPYC), summing to 2.5 min.", "r²SCAN single point with band energies, 2 runs (20 atoms, 40 k-points): 16 s (bands at 1 k-point) and 17 s (bands at 4 k-points) on 4 vCPUs (AMD EPYC).", "BoltzTraP2, band interpolation and Boltzmann transport (20 atoms, 7 bands, 509 irreducible k-points): 20 s on 4 vCPUs (AMD EPYC).", "Together these used 43 vCPU-minutes."]}}